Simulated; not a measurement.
{"formula": "MnCoAl2", "space_group": "P4/mmm", "property": "surface energy and work function", "of": {"face": "(1 0 2)", "termination": "Al, with MnCo at 0.10 Å beneath it as cut"}, "method": {"name": "r²SCAN on a slab", "program": "dft"}, "notes": ["The slab is bare and stoichiometric. A learned potential (PET-OMat) chose its cut and starting positions, from which r²SCAN relaxed it.", "The remaining notes are on the crystal's structure and ground state.", "r²SCAN puts the magnetic metals Cr, Fe and Co too low in energy beside many of their compounds, so one that has been made can seem unstable, most of all where that element is among its competing phases.", "r²SCAN can give a metal moments that are too large, or that the real one lacks, and can choose the wrong order."], "caution": "Some of these results are doubtful; see the notes after them.", "values": {"surface_energy_J_per_m2": null, "work_function_eV": null}, "structure": {"cell": {"a": 2.801, "c": 6.32}, "sites": [["Mn", "1a", 0, 0, 0], ["Co", "1b", 0, 0, 0.5], ["Al", "2h", 0.5, 0.5, 0.2737]], "relaxed_in": "r²SCAN", "starting_structure": "a calculated one from the Materials Project", "slab": {"atoms": 20, "thickness_A": 10.5, "surface_cell": {"a": 2.8, "b": 8.45, "gamma": 90.0}}}, "ground_state": {"method": "r²SCAN", "program": "dft", "energy_above_hull_meV_per_atom": 20, "magnetic_order": "ferrimagnetic"}, "notes_on_the_results": {"notes": ["The slab, or the cell that it's set against, may not have kept the crystal's state of spins and orbitals. So its figures are unreliable, and none is given as a value.", "The cut breaks 16.9 Co–Al (2.44 Å), 16.9 Mn–Al (2.63 Å), 12.7 Al–Al (2.80 to 2.86 Å), 4.2 Co–Co (2.80 Å) and 4.2 Mn–Mn (2.80 Å) bonds per nm², for the two new faces together.", "The remaining notes are on the crystal's structure and ground state.", "Learned potentials relaxed some other structures of this formula and put them higher, and DFT didn't calculate them, so one may still be lower."], "on_the_method": {"known_error": "None applies, since it gives no value."}}, "run_times": {"this_property": ["The learned potential PET-OMat, first guess at the structure, which DFT may not use (4 atoms): 8 s on 4 vCPUs (Intel Xeon).", "The learned potential PET-OMat, screening and relaxations of candidate slabs, 3 runs (at most 96 atoms): from 18 s (1 face) to 2.6 min (14 faces) on 16 vCPUs (AMD EPYC), summing to 3.4 min.", "r²SCAN relaxation in a fixed cell, 2 runs (spin-polarised, cell with vacuum): 38 s (12 atoms, 169 k-points, 5 steps) and 53 s (20 atoms, 65 k-points, 7 steps) on 16 vCPUs (Intel Xeon).", "r²SCAN single point, 4 runs (spin-polarised): from 23 s (4 atoms, 4,400 k-points) to 3.3 min (20 atoms, 140 k-points, cell with vacuum) on 4 vCPUs, summing to 6.5 min.", "r²SCAN relaxation in a fixed cell, 2 runs (spin-polarised, cell with vacuum): 36 s (16 atoms, 78 k-points, 4 steps) and 52 s (32 atoms, 39 k-points, 5 steps) on 16 vCPUs (AMD EPYC).", "r²SCAN single point, 3 runs (spin-polarised): from 24 s (8 atoms, 2,400 k-points) to 68 s (32 atoms, 100 k-points, cell with vacuum) on 16 vCPUs (AMD EPYC), summing to 2.2 min.", "r²SCAN single point (4 atoms, 4,320 k-points, spin-polarised): 31 s on 4 vCPUs (AMD EPYC).", "Together these used 2.8 vCPU-hours.", "These runs were for 4 cuts of its faces together."]}}